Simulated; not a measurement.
{"subject": "Diffusion of one Ir adatom at an A step (with a square microfacet) of Ag(111)", "series": ["Adatoms at an A step (with a square microfacet) of Ag(111), in which the adatom changes", "Ir adatoms at an A step (with a square microfacet) of metals' close-packed faces, in which the substrate's metal changes"], "substrate": "The cell has Ag₈₀ and one adatom, in 11.53 × 11.89 Å at 90°, and is 24.9 Å high. It was cut from the fcc crystal (a = 4.077 Å in r²SCAN+rVV10), with close-packed rows along x, and its lowest 40 atoms are held. The slab is the vicinal (3 2 2) face, whose straight steps have no kinks and lie only four or five rows apart. The clean slab was relaxed in each semilocal method, also from one random shake, which found nothing lower by over 0.02 eV. No other reconstruction was tried, whatever the real face does.", "method": {"r²SCAN+rVV10": "Plane-wave PAW in the DFT code, with a cutoff of 570 eV (the middle of a smooth one), 3 × 3 k-points centred on Γ, Gaussian smearing of 0.15 eV extrapolated to zero, and a dipole correction. Spin is collinear, with a free moment. Each site and saddle is converged to 0.03 eV/Å on DFT's own forces, and each saddle's DFT curvature along its path is negative or nearly zero, unless a doubt says otherwise. Forces had an SCF tolerance of 1e-6 eV an atom, which is looser than the default. Each energy had the default, and the program's search for lower electronic states.", "PBEsol": "Converged in the same way at its own lattice constant (-0.6%), with a cutoff of 420 eV. Its points began at r²SCAN+rVV10's, and it had no search of its own for other sites or paths.", "RPBE": "Converged in the same way at its own lattice constant (+3.3%), with a cutoff of 420 eV. Its points began at r²SCAN+rVV10's, and it had no search of its own for other sites or paths.", "search": "The learned potential PET-MAD-S v1.6.0 and then PET-OMat-S v1.0.0, corrected to this case's 38 r²SCAN+rVV10 points, proposed the structures. From 19 unlike places it found 8 sites and traced 4 paths between sites, and 2 exchanges with one surface atom, of which DFT followed the lowest if it came within about 0.6 eV of the hops. Every energy here is DFT's, but which sites a saddle joins, and the stability of each point in other directions, rest on that corrected potential.", "left_out": "The energies have no zero-point or thermal part, and no spin–orbit coupling. The cell is neutral, and the surface has no defects but those named."}, "known_errors": ["Against 5 measured barriers along steps, r²SCAN+rVV10's median error is 35% (0.27 eV), and against 10 measured Ehrlich–Schwoebel barriers it is 0.15 eV (120% of their mean size), with 0.68 eV the worst. PBEsol's are 39% and 136%, and RPBE's 30% and 98%. Always guessing the median measured value would err by 18% and 0.05 eV (44%), so both miss our marks. It was noticed afterwards that one measured descent probably counts from a trap at the step's brink. Counted so, r²SCAN+rVV10's median error falls to 0.10 eV (85%), which still misses. Real steps have kinks, at which descent can be easier. On flat faces, mostly of metals, r²SCAN+rVV10's barriers have a median error of 26% against 87 measurements, which misses our mark of 20%.", "Against 26 measured adsorption energies of metal atoms, nearly all on metals, r²SCAN+rVV10's median error is 26% (0.53 eV; always guessing the measured median gives 15%), and it binds too strongly in 21. That misses our mark of 10%.", "A harder search from other starts, begun on another potential, was made for 7 random cases of this sort (1 slower one had not ended, and may do worse). It changed none of 27 barriers by over 0.03 eV, and 1 more had a value in only one of the searches. Rearranged structures are only met by chance, and it met one over 0.1 eV below the usual search's lowest in none of those cases.", "In 4 random cases at steps, one more layer with a finer k-mesh and more vacuum changed barriers by a mean of 0.02 eV (4% of their mean size) and at most 0.05 eV, and adsorption energies by a mean of 0.01 eV (1% or less of their mean size) and at most 0.01 eV. It changed one case's Ehrlich–Schwoebel barriers by more, from +0.09 to -0.06 eV by a hop, and from -0.07 to -0.16 by exchange. Wider terraces weren't tried. "], "meanings": "An adsorption energy is from the clean slab and the free atom, and is negative where the atom binds. The terrace's hop runs along the step, between the first and second rows behind the edge's own. A barrier for descending counts from the lowest site at the brink, or from the terrace's if the brink has none. An Ehrlich–Schwoebel barrier is the descent's saddle less that of the terrace's hop. In an exchange the adatom takes the place of an atom of the edge, and pushes it out to the step's foot. Exchange on the terrace and along the foot isn't covered, though on some (100) faces it is the terrace's easier move.", "doubts": ["Some of these results are doubtful; see the notes after them."], "energies_eV": {"barrier for hopping on the terrace": {"r²SCAN+rVV10": 0.089}, "barrier for hopping along the step's foot": {"r²SCAN+rVV10": 0.61, "PBEsol": 0.722, "RPBE": 0.617}, "barrier for descending by a hop": {"r²SCAN+rVV10": 0.803, "PBEsol": 1.169, "RPBE": 0.818}, "Ehrlich–Schwoebel barrier, by a hop": {"r²SCAN+rVV10": 0.623, "PBEsol": 0.883, "RPBE": 0.563}, "barrier for descending by exchange": {"r²SCAN+rVV10": 0.035, "PBEsol": 0.043, "RPBE": 0.038}, "Ehrlich–Schwoebel barrier, by exchange": {"r²SCAN+rVV10": -0.145, "PBEsol": -0.243, "RPBE": -0.216}, "energy at the step's foot, from the terrace": {"r²SCAN+rVV10": -1.151}, "adsorption energy at the step's foot": {"r²SCAN+rVV10": -4.513, "PBEsol": -5.285, "RPBE": -3.698}, "adsorption energy in the rearranged structure": {"r²SCAN+rVV10": -5.289}}, "agreement_between_methods": ["The barrier for hopping along the step's foot spans 0.112 eV among these 3 methods, or 17% of their mean size.", "The adsorption energy at the step's foot spans 1.587 eV among these 3 methods, or 35% of their mean size.", "Of descent by a hop and descent by exchange, descent by exchange is lower in r²SCAN+rVV10, PBEsol and RPBE.", "They agree on the sign of each energy that more than one of them gives."], "rates_per_second": {"about": "At 25, 100, 250 and 400 °C, for crossing one copy of that saddle from the site that its barrier counts from, by transition-state theory with no tunnelling or recrossing. Every method takes r²SCAN+rVV10's prefactors, which treat the adatom alone, on a held slab, as a quantum harmonic oscillator. The prefactors haven't been checked against measurements, and an error of 0.1 eV in a barrier changes a rate 49-fold at 25 °C and 5.6-fold at 400 °C.", "hopping on the terrace": {"prefactor": "1.4e12, 1.4e12, 1.4e12, 1.4e12 (from vibrations of 1.2, 2.7 and 3.5 THz at the site, and 2.4 and 3.4 THz across the saddle)", "note": "The barrier is under 3 kT from 100 °C in r²SCAN+rVV10, and from 250 °C in RPBE, and from 400 °C in PBEsol. The motion is then no longer by separate hops, and the rate is only a scale.", "r²SCAN+rVV10": "4.3e10, 8.6e10, 1.9e11, 3.0e11", "PBEsol": "6.1e9, 1.8e10, 6.3e10, 1.2e11", "RPBE": "8.1e9, 2.3e10, 7.3e10, 1.4e11", "fastest_over_slowest": "7, 4.7, 3, 2.4"}, "hopping along the step's foot": {"prefactor": "3.0e12, 3.0e12, 3.0e12, 2.9e12 (from vibrations of 2.9, 3.1 and 3.3 THz at the site, and 2.8 and 3.5 THz across the saddle)", "r²SCAN+rVV10": "1.5e2, 1.7e4, 3.9e6, 8.0e7", "PBEsol": "1.9e0, 5.2e2, 3.3e5, 1.2e7", "RPBE": "1.1e2, 1.4e4, 3.4e6, 7.1e7", "fastest_over_slowest": "78, 33, 12, 6.9"}, "descending by a hop": {"prefactor": "2.4e12, 2.4e12, 2.4e12, 2.4e12 (from vibrations of 1.8, 3.0 and 3.3 THz at the site, and 2.3 and 3.1 THz across the saddle)", "r²SCAN+rVV10": "6.4e-2, 3.4e1, 4.4e4, 2.3e6", "PBEsol": "4.2e-8, 3.9e-4, 1.3e1, 4.2e3", "RPBE": "3.6e-2, 2.1e1, 3.2e4, 1.8e6", "fastest_over_slowest": "1.5e6, 8.8e4, 3.4e3, 5.5e2"}, "descending by exchange": {"prefactor": "1.4e12, 1.4e12, 1.4e12, 1.4e12 (assumed to be that for hopping on the terrace, so these rates may be tenfold off or more)", "note": "The barrier is under 3 kT from 25 °C in r²SCAN+rVV10, PBEsol and RPBE. The motion is then no longer by separate hops, and the rate is only a scale.", "r²SCAN+rVV10": "3.5e11, 4.6e11, 6.3e11, 7.5e11", "PBEsol": "2.6e11, 3.6e11, 5.3e11, 6.5e11", "RPBE": "3.1e11, 4.2e11, 5.9e11, 7.1e11", "fastest_over_slowest": "1.4, 1.3, 1.2, 1.1"}}, "sites_and_saddles_in_r²SCAN+rVV10": {"terrace site": {"nearest_neighbours_A": "2 Ag at 2.57, 2 Ag at 2.86", "distance_beyond_the_edge's_row_A": -4.92, "height_over_the_edge's_row_A": 1.95, "most_displaced_atom_of_the_slab": "Ag, by 0.26 Å", "adatom's_Bader_charge_e": -0.29, "adatom's_Hirshfeld_moment_muB": 1.44, "cell's_moment_muB": 1.3, "change_in_the_work_function_eV": 0.01, "atoms_around_the_adatom_A": "Ir 0.00 0.00 0.00; Ag 1.63 -0.40 -1.95; Ag -1.63 -0.40 -1.95; Ag 0.00 -2.61 -1.15; Ag 0.00 1.97 -2.07; Ag 2.90 2.07 -2.29; Ag -2.91 2.07 -2.29; Ag 2.91 -2.81 -1.32; Ag -2.91 -2.81 -1.32"}, "saddle on the terrace": {"energy_over_the_terrace_site_eV": 0.089, "nearest_neighbours_A": "2 Ag at 2.59, 1 Ag at 2.69", "distance_beyond_the_edge's_row_A": -3.41, "height_over_the_edge's_row_A": 1.99, "most_displaced_atom_of_the_slab": "Ag, by 0.21 Å", "adatom's_Bader_charge_e": -0.26, "adatom's_Hirshfeld_moment_muB": 1.62, "cell's_moment_muB": 1.56, "change_in_the_work_function_eV": -0.01, "adatom's_rough_share_of_the_motion_along_the_path": 0.63, "atoms_around_the_adatom_A": "Ir 0.00 0.00 0.00; Ag -1.25 -1.48 -1.72; Ag 0.38 1.21 -2.26; Ag 1.76 -1.30 -1.58; Ag -2.48 1.06 -2.06; Ag 0.31 -3.74 -1.25; Ag 3.23 1.11 -2.16"}, "site at the brink": {"energy_over_the_terrace_site_eV": -0.091, "nearest_neighbours_A": "2 Ag at 2.57, 1 Ag at 2.75, 1 Ag at 2.82", "distance_beyond_the_edge's_row_A": -1.08, "height_over_the_edge's_row_A": 1.76, "most_displaced_atom_of_the_slab": "Ag, by 0.56 Å", "adatom's_Bader_charge_e": -0.32, "adatom's_Hirshfeld_moment_muB": 1.3, "cell's_moment_muB": 1.04, "change_in_the_work_function_eV": 0.1, "atoms_around_the_adatom_A": "Ir 0.00 0.00 0.00; Ag -1.00 1.21 -2.03; Ag 0.77 -1.92 -1.54; Ag 1.88 0.91 -1.78; Ag -2.13 -1.26 -1.36; Ag 3.52 -1.42 -1.48; Ag -0.85 -1.17 -3.87"}, "saddle of the descent by a hop": {"energy_over_the_terrace_site_eV": 0.712, "nearest_neighbours_A": "2 Ag at 2.60", "distance_beyond_the_edge's_row_A": 1.12, "height_over_the_edge's_row_A": 1.8, "most_displaced_atom_of_the_slab": "Ag, by 0.10 Å", "adatom's_Bader_charge_e": -0.21, "adatom's_Hirshfeld_moment_muB": 2.0, "cell's_moment_muB": 1.9, "change_in_the_work_function_eV": 0.14, "adatom's_rough_share_of_the_motion_along_the_path": 0.97, "atoms_around_the_adatom_A": "Ir 0.00 0.00 0.00; Ag -1.53 0.72 -1.97; Ag 1.53 0.72 -1.97; Ag 0.00 3.13 -2.36; Ag -1.44 -1.47 -3.79; Ag 1.44 -1.47 -3.79"}, "saddle of the descent by exchange": {"energy_over_the_terrace_site_eV": -0.056, "nearest_neighbours_A": "1 Ag at 2.56, 1 Ag at 2.58, 1 Ag at 2.71, 1 Ag at 2.74", "distance_beyond_the_edge's_row_A": -0.83, "height_over_the_edge's_row_A": 1.51, "most_displaced_atom_of_the_slab": "Ag, by 1.07 Å, with its neighbours 1 Ir at 2.56, 1 Ag at 2.61, 1 Ag at 2.71, 1 Ag at 2.84 Å", "adatom's_Bader_charge_e": -0.34, "adatom's_Hirshfeld_moment_muB": 1.2, "cell's_moment_muB": 1.01, "change_in_the_work_function_eV": 0.13, "adatom's_rough_share_of_the_motion_along_the_path": 0.32, "atoms_around_the_adatom_A": "Ir 0.00 0.00 0.00; Ag -0.96 -2.03 -1.23; Ag 1.09 1.49 -1.80; Ag -1.80 1.21 -1.62; Ag 2.25 -1.01 -1.20; Ag -3.50 -1.08 -1.22; Ag 0.95 -0.88 -3.65"}, "site at the step's foot": {"energy_over_the_terrace_site_eV": -1.151, "nearest_neighbours_A": "2 Ag at 2.62, 2 Ag at 2.68, 1 Ag at 2.73", "distance_beyond_the_edge's_row_A": 2.29, "height_over_the_edge's_row_A": -0.25, "most_displaced_atom_of_the_slab": "Ag, by 0.15 Å", "adatom's_Bader_charge_e": -0.39, "adatom's_Hirshfeld_moment_muB": 0.47, "cell's_moment_muB": 0.4, "change_in_the_work_function_eV": 0.13, "atoms_around_the_adatom_A": "Ir 0.00 0.00 0.00; Ag 1.54 0.08 -2.12; Ag -1.55 0.08 -2.12; Ag 1.48 2.23 -0.16; Ag -1.48 2.22 -0.16; Ag 0.00 -2.31 -1.47; Ag 0.00 2.52 -2.58; Ag 2.88 -2.36 -1.54; Ag -2.88 -2.36 -1.54"}, "saddle along the step's foot": {"energy_over_the_terrace_site_eV": -0.541, "nearest_neighbours_A": "1 Ag at 2.55, 3 Ag at 2.72", "distance_beyond_the_edge's_row_A": 2.93, "height_over_the_edge's_row_A": -0.27, "most_displaced_atom_of_the_slab": "Ag, by 0.33 Å", "adatom's_Bader_charge_e": -0.33, "adatom's_Hirshfeld_moment_muB": 1.2, "cell's_moment_muB": 1.13, "change_in_the_work_function_eV": 0.07, "adatom's_rough_share_of_the_motion_along_the_path": 0.7, "atoms_around_the_adatom_A": "Ir 0.00 0.00 0.00; Ag 0.00 0.77 -2.44; Ag 0.00 2.70 -0.29; Ag 1.44 -1.72 -1.54; Ag -1.44 -1.72 -1.54; Ag 2.86 0.69 -2.06; Ag -2.86 0.69 -2.06; Ag 2.87 2.86 -0.27; Ag -2.87 2.86 -0.27"}, "rearranged structure": {"energy_over_the_terrace_site_eV": -1.927, "nearest_neighbours_A": "1 Ag at 2.68, 1 Ag at 2.71, 1 Ag at 2.72, 1 Ag at 2.75, 1 Ag at 2.76, 2 Ag at 2.80, 1 Ag at 2.82", "distance_beyond_the_edge's_row_A": -0.08, "height_over_the_edge's_row_A": -0.16, "most_displaced_atom_of_the_slab": "Ag, by 2.67 Å, with its neighbours 1 Ag at 2.70, 1 Ir at 2.72, 1 Ag at 2.79, 1 Ag at 2.81, 1 Ag at 2.89 Å", "adatom's_Bader_charge_e": -0.44, "adatom's_Hirshfeld_moment_muB": 0.0, "change_in_the_work_function_eV": 0.06, "atoms_around_the_adatom_A": "Ir 0.00 0.00 0.00; Ag 1.44 0.21 -2.26; Ag -1.49 0.23 -2.26; Ag 1.24 -2.34 0.62; Ag 1.40 2.35 -0.20; Ag -1.44 2.34 -0.19; Ag -2.79 -0.09 0.19; Ag -0.12 -2.22 -1.71; Ag 2.81 -0.05 0.23; Ag -0.03 2.69 -2.68; Ag 2.88 -2.26 -1.64; Ag -2.96 -2.26 -1.62"}}, "clean_surface": {"work_function_eV": {"r²SCAN+rVV10": 4.38, "PBEsol": 4.47, "RPBE": 4.13}}, "free_atom": {"moment_muB": {"r²SCAN+rVV10": 3.0, "PBEsol": 3.0, "RPBE": 3.0}}, "notes_on_the_results": {"doubts": ["The search met a structure in which the atom has gone beneath the surface, or displaced or reacted with its atoms, and which is 0.78 eV lower in r²SCAN+rVV10. So any barriers are those of a metastable adatom. In r²SCAN+rVV10 that structure is the exchange's end."]}, "run_times": ["r²SCAN+rVV10 relaxation of a bulk metal in the DFT code (1 atoms): 8 s on 8 vCPUs (AMD EPYC).", "r²SCAN+rVV10 relaxation of a clean slab (80 atoms): 582 s on 16 vCPUs (AMD EPYC).", "search for sites and paths on the learned potential PET-MAD-S v1.6.0 (81 atoms): 421 s on 8 vCPUs (AMD EPYC).", "r²SCAN+rVV10 single points that steer the search in the DFT code, 9 runs (81 atoms): 29 to 49 s each on one H100.", "search for sites and paths on the learned potential PET-OMat-S v1.0.0, corrected to the DFT points so far, 5 runs (81 atoms): 121 to 266 s each on 8 vCPUs (AMD EPYC, Intel Xeon).", "r²SCAN+rVV10 points that settle a minimum, and its search for lower states, in the DFT code, 5 runs (81 atoms): 49 to 96 s each on one H100.", "r²SCAN+rVV10 points that settle a saddle, and its search for lower states, in the DFT code, 5 runs (81 atoms): 75 to 107 s each on one H100.", "r²SCAN+rVV10 single point of a clean slab, with the search for lower states, in the DFT code (80 atoms): 37 s on one H100.", "r²SCAN+rVV10 states of a free atom in the DFT code (1 atoms): 242 s on 8 vCPUs (AMD EPYC).", "r²SCAN+rVV10 single points for the adatom's vibrations in the DFT code, 6 runs (81 atoms): 79 to 120 s each on one H100.", "PBEsol relaxation of a bulk metal in the DFT code (1 atoms): 8 s on 8 vCPUs (AMD EPYC).", "PBEsol relaxation of a clean slab, 2 runs (80 atoms): 45 to 281 s each on 16 vCPUs (AMD EPYC).", "PBEsol single point of a clean slab, with the search for lower states, in the DFT code (80 atoms): 314 s on 16 vCPUs (AMD EPYC).", "PBEsol states of a free atom in the DFT code (1 atoms): 30 s on 8 vCPUs (AMD EPYC).", "PBEsol points that settle a minimum, and its search for lower states, in the DFT code, 3 runs (81 atoms): 39 to 50 s each on one H100.", "PBEsol points that settle a saddle, and its search for lower states, in the DFT code, 5 runs (81 atoms): 43 to 56 s each on one H100.", "RPBE relaxation of a bulk metal in the DFT code (1 atoms): 8 s on 8 vCPUs (AMD EPYC).", "RPBE relaxation of a clean slab, 2 runs (80 atoms): 29 to 292 s each on 16 vCPUs (AMD EPYC).", "RPBE single point of a clean slab, with the search for lower states, in the DFT code (80 atoms): 360 s on 16 vCPUs (AMD EPYC).", "RPBE states of a free atom in the DFT code (1 atoms): 49 s on 8 vCPUs (AMD EPYC).", "RPBE points that settle a minimum, and its search for lower states, in the DFT code, 3 runs (81 atoms): 38 to 72 s each on one H100.", "RPBE points that settle a saddle, and its search for lower states, in the DFT code, 5 runs (81 atoms): 48 to 56 s each on one H100."]}